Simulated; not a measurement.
{"formula": "Sc2NiPt9", "space_group": "P4/mmm", "property": "orbital make-up of the electronic states", "method": {"name": "r²SCAN, with Löwdin's projections of the states", "program": "our DFT code", "known_error": "In our tests on 61 crystals, our DFT code and VASP agreed within 0.05 eV on a centre and 1 point on a share nine times in ten, but another choice of orbitals often changes a share by 10 to 60% of itself, and typically moves a centre by 0.1 eV, or by 0.3 for an early metal's d and 0.7 for a metal's p."}, "notes": ["Our DFT code projects the states on free atoms' orbitals, made orthogonal by Löwdin's method, and our own script averages over energy, so counts and shares are approximate.", "A shell's centre is the mean energy of the middle 80% of its filled states, over all its element's atoms, and its marks are the means around their 10% and 90% points. Its count includes its share of the bonds, so a formally empty shell has one too.", "Energies are from the Fermi level, and states are counted down to −12 eV, or −17 for Sc 3d. A shell may have gaps between its marks, so its centre is a mean and needn't be a level. Weight in a distant band can pull a mark far out, and the centre too.", "Densities of states are of both spins, and are converged to about 5%, except beside narrow peaks and in dips. Those at the Fermi level are averaged over about 0.1 eV, so beside a steep edge they take in its tail.", "The rest of the states lies in shells that aren't named, such as most elements' outer s, or in no orbital, as between the atoms. Most metals' empty p shells aren't projected on, so their neighbours' counts and shares take in part of that weight.", "The d shell of Sc is wide enough to take in part of the neighbours' states, so its weight in the filled states and at the Fermi level can be too high.", "These states are calculated without spin–orbit coupling, which would split Pt 5d.", "The remaining notes are on the crystal's structure and ground state.", "r²SCAN can give a metal moments that are too large, or that the real one lacks, and can choose the wrong order."], "values": {"filled_shells": {"Sc 3d": {"electrons_per_atom": 1.9, "centre_eV": -3.18, "lower_mark_eV": -5.9, "upper_mark_eV": -0.6}, "Ni 3d": {"electrons_per_atom": 8.6, "centre_eV": -2.49, "lower_mark_eV": -4.6, "upper_mark_eV": -0.8}, "Pt 5d": {"electrons_per_atom": 9.0, "centre_eV": -3.45, "lower_mark_eV": -5.7, "upper_mark_eV": -1.1}}, "states_at_the_fermi_level_per_eV_per_atom": 0.85, "mean_states_per_eV_per_atom_in_ranges_from_the_fermi_level": {"−1.5 to 0 eV": 0.94, "−0.3 to 0 eV": 0.81, "0 to 0.3 eV": 0.78, "0 to 1.5 eV": 0.34}, "shares_at_the_fermi_level_percent": {"Pt 5d": 73, "Ni 3d": 10, "Sc 3d": 5, "the rest": 12}, "states_at_the_fermi_level_per_eV_per_atom_of_its_element": {"Sc 3d": 0.25, "Ni 3d": 0.99, "Pt 5d": 0.82}}, "structure": {"cell": {"a": 3.939, "c": 11.845}, "sites": [["Sc", "2g", 0, 0, 0.3289], ["Ni", "1a", 0, 0, 0], ["Pt", "1c", 0.5, 0.5, 0], ["Pt", "2e", 0, 0.5, 0.5], ["Pt", "2h", 0.5, 0.5, 0.3311], ["Pt", "4i", 0, 0.5, 0.1614]], "relaxed_in": "r²SCAN", "starting_structure": "a calculated one from the Alexandria database"}, "ground_state": {"method": "r²SCAN", "program": "our DFT code", "energy_above_hull_meV_per_atom": 19, "magnetic_order": "antiferromagnetic"}, "notes_on_the_results": {"notes": ["Within 1.5 eV of the Fermi level the density of states, per eV and atom and averaged over about 0.1 eV, is highest (1.23) at −0.95 eV. Within 1.5 eV of the Fermi level it is lowest (0.075) at +1.20 eV."]}, "run_times": {"this_property": ["Our DFT code, r²SCAN single point with density of states (24 atoms, 225 k-points, 1,377-point k-mesh for the density of states, spin-polarised): 20 min on 16 vCPUs (AMD EPYC)."]}}